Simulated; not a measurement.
{"material": "amorphous SiO₂/largely crystalline HfO₂ with an oxide layer of 75% Lu and 25% Sc", "family": "dipole layers between amorphous silica and largely crystalline hafnia", "design": {"dopant": "Sc", "codopant": "Lu", "share": 75}, "added_cations_1e14_per_cm2": {"Lu": 5.44, "Sc": 1.81}, "method": "Learned potentials made this structure. NEP89 quenched the two films, and PET-MAD relaxed them, and then, with every mass set to 25 u, melted the middle of the stack at 5000 K, held it at 3200 K for 4.5 ps, cooled it to 1400 K in 9 ps and then to 100 K, and relaxed it. r²SCAN at 500 eV (PAW, Γ point, dipole correction) then relaxed it for up to 12 steps, towards 0.12 eV/Å. Atoms tagged 0 stayed where the potentials put them, and those tagged 2 moved as one body. The undoped stacks' and crystalline oxides' values were calculated beforehand in the DFT code, with the same PAW files. A threshold shift is the vacuum step of a blank, which is the same stack with a layer of HfO₂, less this stack's.", "check_against_measurements": "This method missed its check: for six elements, differences between mean shifts were 0.32 V off, where 0.25 was allowed and predicting no change gives 0.44. That supports a large change's direction, and not its size. The other quantities are unchecked. No measured shift was compared for Lu. Measured with Sc alone, in other stacks: −0.05 V for a whole film of its oxide, with fixed charge taken out (Adachi et al., ECS Transactions 11(4), 157, 2007).", "limits": "There is no silicon channel, gate metal or fixed charge, and the layer was put at the interface by hand. The potentials have no explicit long-range electrostatics. PET-MAD's energies favour large dipoles more than r²SCAN's do, so it probably exaggerates differences between layers. The slab's free faces can set its gap. The melt's height is fixed by an assumed volume for each oxide, which the added thickness mostly repeats.", "note": "This is one small glass. Its step scatters from glass to glass by 0.6 to 1.2 V, depending on the layer, so only the mean of many is a prediction. A state's shares are as the DFT code divides it among the atoms, and another division would give other shares.", "zero_of_the_shifts": "The blank only adds HfO₂ to HfO₂, which should shift nothing, yet its vacuum step lies 0.26 ± 0.05 V from that of the stack with no layer, for an unknown cause. So the zero of these shifts is unsure by about that much, and those from the blank were mostly more negative than the measured ones. This layer's mean shift is negative from the blank and positive from the stack with no layer, so the calculation doesn't show which way it moves a threshold.", "threshold_shift_of_all_cells_V": {"mean": -0.256, "standard_error": 0.078, "cells": 124, "mean_from_the_stack_with_no_layer": 0.012}, "r2SCAN": {"vacuum_step_hafnia_less_silica_eV": -1.407, "slab_gap_eV": 3.977, "highest_filled_state_shares": {"O": 0.89, "Si": 0.0, "Hf": 0.04, "Sc": 0.0, "Lu": 0.06}, "lowest_empty_state_shares": {"O": 0.39, "Si": 0.0, "Hf": 0.61, "Sc": 0.0, "Lu": 0.0}, "threshold_shift_V": -0.415, "largest_force_left_eV_per_angstrom": 0.117, "dopants": {"Lu": {"effective_coordination_number": 5.19, "oxygen_bond_angstrom": 2.203, "share_of_its_oxygens_on_Si": 0.39, "share_of_its_oxygens_on_Hf": 0.57}, "Sc": {"effective_coordination_number": 4.65, "oxygen_bond_angstrom": 2.08, "share_of_its_oxygens_on_Si": 0.3, "share_of_its_oxygens_on_Hf": 0.6}}, "Si_O_Si_bridges": 42, "oxygens_on_one_Si": 12, "O_O_bonds": 0}, "structure_from_the_learned_potentials": {"cell_angstrom": [10.5, 10.5, 29.0], "elements": "O O Si O O O O O O Si Si Si Si O O Si O Si O O O Si Si O O Si O O Si O O O O Si O Si Si O O Si O O O O O O O O Si O O O Si O O O O Si Si Si Si O Si Si O O O O O Si O O Hf O O Hf O Hf Hf O O O Hf Hf O O Hf O Hf O Hf O O O Hf O Hf O O O O O Hf O O O O O O O O O O O O O O O O Hf O O Hf Hf O O O Hf O O Hf Hf O O O Hf O O Hf Hf O Hf Hf Hf O Sc O O O O O O Lu Lu Lu O Lu O Lu O O Lu O Sc", "tags": "11001001010010001110111011101010100111100110100101100101011000010011101021212121212121112222221211111221222211121111211111121122221122221221212211111111111111111111", "positions_angstrom": [[1.622, 4.616, 12.225], [4.312, 8.588, 9.923], [0.344, 5.976, 6.254], [9.718, 9.804, 5.442], [4.384, 2.1, 10.43], [4.152, 6.838, 7.94], [7.251, 0.693, 5.326], [9.45, 4.571, 11.358], [0.529, 8.757, 7.561], [7.118, 0.136, 12.546], [0.458, 9.596, 8.933], [3.5, 6.407, 6.513], [5.732, 4.815, 12.179], [6.832, 5.11, 6.804], [0.654, 3.058, 7.985], [5.507, 4.121, 6.672], [7.051, 0.169, 9.723], [9.188, 8.743, 11.29], [7.977, 5.542, 9.245], [6.113, 8.684, 7.946], [0.838, 2.711, 10.589], [5.309, 3.267, 9.765], [8.402, 5.738, 10.797], [4.323, 5.068, 6.057], [10.342, 9.086, 12.369], [10.28, 9.484, 13.943], [7.968, 1.345, 11.826], [5.189, 3.599, 8.18], [0.224, 2.085, 9.226], [5.562, 2.706, 5.8], [7.143, 5.664, 11.835], [8.28, 10.356, 7.53], [4.948, 9.515, 17.53], [6.818, 10.139, 8.213], [4.544, 0.043, 5.41], [0.36, 3.73, 11.792], [8.995, 6.964, 15.477], [7.79, 9.262, 11.97], [9.614, 9.403, 9.866], [5.759, 1.071, 5.963], [3.595, 9.379, 7.561], [2.852, 8.03, 12.03], [6.851, 2.828, 9.955], [9.48, 6.137, 7.183], [10.285, 2.946, 13.093], [8.721, 3.647, 7.534], [3.735, 7.748, 5.551], [1.663, 8.966, 9.8], [0.486, 8.895, 5.927], [9.157, 1.916, 9.542], [9.1, 7.158, 11.021], [1.92, 6.02, 6.731], [4.563, 8.34, 8.365], [5.534, 0.33, 12.156], [1.916, 9.595, 5.482], [5.069, 4.563, 10.705], [0.292, 7.362, 5.357], [2.957, 8.976, 10.773], [4.142, 1.124, 11.726], [8.717, 0.44, 6.058], [3.476, 9.358, 5.932], [0.119, 4.393, 5.775], [10.071, 3.192, 6.769], [7.772, 1.553, 10.227], [9.642, 1.796, 6.057], [0.574, 0.648, 8.557], [3.071, 0.034, 11.228], [9.652, 0.423, 14.253], [7.707, 7.41, 16.437], [8.234, 5.179, 7.671], [7.065, 0.307, 14.141], [5.866, 0.78, 7.56], [6.683, 5.901, 22.147], [6.537, 3.418, 19.622], [4.935, 7.014, 21.856], [1.834, 6.448, 16.571], [6.682, 4.528, 23.619], [5.131, 4.964, 19.314], [1.436, 3.237, 23.247], [6.928, 5.814, 20.055], [3.185, 4.528, 23.618], [6.706, 0.536, 19.896], [8.435, 8.487, 23.243], [2.779, 4.979, 13.814], [1.437, 9.742, 21.66], [8.471, 5.127, 17.956], [8.554, 3.993, 19.589], [8.682, 5.603, 14.629], [3.183, 5.901, 22.144], [3.184, 9.778, 23.619], [10.184, 0.654, 22.143], [10.184, 4.53, 23.62], [3.185, 2.087, 23.674], [6.685, 7.337, 23.672], [10.497, 1.481, 18.269], [1.436, 4.492, 21.663], [7.717, 6.936, 18.479], [4.361, 0.948, 19.058], [3.379, 5.203, 16.037], [4.577, 3.49, 17.966], [3.057, 9.172, 19.522], [8.433, 4.492, 21.664], [8.435, 3.237, 23.246], [10.176, 0.301, 20.03], [10.185, 2.089, 23.671], [3.184, 7.337, 23.669], [4.935, 1.766, 21.856], [10.185, 7.34, 23.671], [9.501, 8.293, 14.704], [2.981, 8.032, 16.381], [6.801, 8.531, 19.362], [8.433, 9.742, 21.659], [0.008, 2.068, 16.289], [8.511, 2.512, 18.121], [8.851, 0.069, 17.678], [6.19, 1.439, 16.481], [8.434, 7.016, 21.855], [3.238, 5.414, 19.972], [1.822, 6.567, 14.444], [5.997, 1.937, 18.378], [1.453, 6.938, 18.627], [10.497, 3.204, 19.502], [2.861, 3.23, 16.782], [6.684, 0.651, 22.146], [1.063, 10.004, 17.944], [9.408, 8.135, 19.132], [10.184, 9.78, 23.612], [1.436, 8.487, 23.243], [4.934, 9.739, 21.662], [1.436, 1.769, 21.856], [8.424, 9.856, 19.454], [1.253, 4.92, 19.499], [4.935, 4.49, 21.661], [6.685, 2.087, 23.672], [6.685, 9.778, 23.618], [4.935, 8.485, 23.245], [10.037, 5.648, 20.1], [8.434, 1.768, 21.855], [3.184, 0.651, 22.147], [1.085, 8.742, 19.432], [1.434, 7.017, 21.854], [5.05, 9.573, 19.509], [10.184, 5.902, 22.147], [4.935, 3.236, 23.245], [2.036, 3.437, 14.88], [2.984, 0.138, 17.668], [1.328, 9.835, 14.364], [2.013, 1.962, 18.182], [8.271, 3.075, 15.146], [4.72, 9.155, 14.655], [1.322, 4.507, 17.493], [3.618, 1.694, 13.15], [8.272, 1.087, 15.82], [5.121, 7.859, 16.356], [1.048, 1.602, 14.406], [6.37, 3.554, 12.959], [9.561, 4.156, 16.395], [3.266, 1.321, 16.005], [2.84, 8.438, 14.039], [4.597, 5.498, 13.118], [5.618, 6.409, 17.989], [4.987, 0.751, 14.702], [10.262, 6.414, 16.362], [8.275, 3.921, 13.434]]}, "structure_after_r2SCAN": {"cell_angstrom": [10.5, 10.5, 29.0], "elements": "O O Si O O O O O O Si Si Si Si O O Si O Si O O O Si Si O O Si O O Si O O O O Si O Si Si O O Si O O O O O O O O Si O O O Si O O O O Si Si Si Si O Si Si O O O O O Si O O Hf O O Hf O Hf Hf O O O Hf Hf O O Hf O Hf O Hf O O O Hf O Hf O O O O O Hf O O O O O O O O O O O O O O O O Hf O O Hf Hf O O O Hf O O Hf Hf O O O Hf O O Hf Hf O Hf Hf Hf O Sc O O O O O O Lu Lu Lu O Lu O Lu O O Lu O Sc", "tags": "11001001010010001110111011101010100111100110100101100101011000010011101021212121212121112222221211111221222211121111211111121122221122221221212211111111111111111111", "positions_angstrom": [[1.736, 4.596, 12.126], [4.332, 8.596, 9.917], [0.344, 5.976, 6.254], [9.718, 9.804, 5.442], [4.418, 2.06, 10.389], [4.152, 6.838, 7.94], [7.251, 0.693, 5.326], [9.563, 4.531, 11.275], [0.529, 8.757, 7.561], [7.204, 0.093, 12.487], [0.458, 9.596, 8.933], [3.5, 6.407, 6.513], [5.831, 4.757, 12.167], [6.832, 5.11, 6.804], [0.654, 3.058, 7.985], [5.507, 4.121, 6.672], [7.059, 0.173, 9.716], [9.228, 8.703, 11.227], [7.997, 5.534, 9.243], [6.113, 8.684, 7.946], [0.929, 2.656, 10.558], [5.339, 3.249, 9.754], [8.489, 5.694, 10.777], [4.323, 5.068, 6.057], [10.422, 9.107, 12.231], [10.436, 9.435, 13.817], [8.045, 1.316, 11.789], [5.189, 3.599, 8.18], [0.25, 2.079, 9.215], [5.562, 2.706, 5.8], [7.253, 5.576, 11.831], [8.28, 10.356, 7.53], [5.171, 9.429, 17.363], [6.818, 10.139, 8.213], [4.544, 0.043, 5.41], [0.467, 3.706, 11.734], [9.209, 6.882, 15.32], [7.824, 9.205, 11.895], [9.589, 9.365, 9.794], [5.759, 1.071, 5.963], [3.595, 9.379, 7.561], [2.86, 7.924, 11.954], [6.884, 2.822, 9.936], [9.48, 6.137, 7.183], [10.411, 2.915, 13.032], [8.721, 3.647, 7.534], [3.735, 7.748, 5.551], [1.67, 8.982, 9.793], [0.486, 8.895, 5.927], [9.186, 1.935, 9.527], [9.183, 7.112, 11.008], [1.92, 6.02, 6.731], [4.563, 8.34, 8.365], [5.605, 0.348, 12.153], [1.916, 9.595, 5.482], [5.117, 4.531, 10.713], [0.292, 7.362, 5.357], [2.966, 8.942, 10.757], [4.192, 1.1, 11.692], [8.717, 0.44, 6.058], [3.476, 9.358, 5.932], [0.119, 4.393, 5.775], [10.071, 3.192, 6.769], [7.806, 1.549, 10.199], [9.642, 1.796, 6.057], [0.574, 0.648, 8.557], [3.121, -0.018, 11.264], [9.83, 0.374, 14.152], [7.915, 7.296, 16.277], [8.234, 5.179, 7.671], [7.219, 0.229, 14.076], [5.866, 0.78, 7.56], [6.911, 5.755, 21.969], [6.738, 3.31, 19.454], [5.162, 6.868, 21.678], [2.047, 6.366, 16.468], [6.91, 4.382, 23.441], [5.345, 4.856, 19.13], [1.664, 3.091, 23.069], [7.168, 5.687, 19.876], [3.413, 4.382, 23.44], [6.916, 0.402, 19.734], [8.662, 8.341, 23.065], [2.902, 4.922, 13.72], [1.665, 9.596, 21.483], [8.695, 4.98, 17.771], [8.759, 3.855, 19.409], [8.924, 5.529, 14.457], [3.411, 5.755, 21.967], [3.412, 9.632, 23.441], [10.412, 0.508, 21.965], [10.412, 4.384, 23.442], [3.412, 1.941, 23.496], [6.912, 7.191, 23.494], [10.703, 1.369, 18.114], [1.664, 4.346, 21.486], [7.972, 6.803, 18.316], [4.543, 0.81, 18.95], [3.567, 5.107, 15.904], [4.75, 3.372, 17.826], [3.279, 9.021, 19.352], [8.66, 4.346, 21.486], [8.662, 3.091, 23.069], [10.407, 0.149, 19.861], [10.412, 1.943, 23.493], [3.411, 7.19, 23.492], [5.162, 1.62, 21.679], [10.412, 7.194, 23.493], [9.67, 8.219, 14.544], [3.212, 7.93, 16.255], [7.024, 8.402, 19.16], [8.66, 9.596, 21.481], [0.215, 1.982, 16.158], [8.698, 2.337, 18.0], [9.089, -0.074, 17.508], [6.348, 1.364, 16.358], [8.662, 6.87, 21.678], [3.461, 5.301, 19.803], [1.959, 6.497, 14.356], [6.17, 1.826, 18.254], [1.66, 6.828, 18.499], [10.704, 3.086, 19.331], [3.034, 3.134, 16.65], [6.912, 0.505, 21.969], [1.292, 9.893, 17.785], [9.631, 8.012, 18.96], [10.411, 9.634, 23.435], [1.663, 8.341, 23.065], [5.162, 9.593, 21.484], [1.664, 1.622, 21.678], [8.636, 9.729, 19.272], [1.465, 4.816, 19.344], [5.163, 4.344, 21.484], [6.913, 1.941, 23.495], [6.913, 9.632, 23.44], [5.163, 8.339, 23.068], [10.238, 5.525, 19.923], [8.662, 1.622, 21.678], [3.412, 0.505, 21.97], [1.29, 8.651, 19.282], [1.662, 6.871, 21.677], [5.267, 9.434, 19.337], [10.411, 5.756, 21.97], [5.163, 3.09, 23.067], [2.106, 3.416, 14.79], [3.191, 0.037, 17.521], [1.495, 9.743, 14.222], [2.224, 1.862, 18.055], [8.429, 3.028, 15.069], [4.898, 9.105, 14.523], [1.508, 4.413, 17.352], [3.656, 1.702, 13.099], [8.45, 1.037, 15.728], [5.359, 7.762, 16.191], [1.261, 1.529, 14.257], [6.438, 3.476, 12.93], [9.837, 4.091, 16.201], [3.398, 1.241, 15.849], [3.017, 8.348, 13.961], [4.737, 5.494, 13.109], [5.838, 6.295, 17.82], [5.14, 0.699, 14.596], [10.468, 6.363, 16.233], [8.382, 3.827, 13.348]]}, "run_times": ["melt and quench of 2 cells with the learned potential PET-MAD, 64 runs (164 atoms): 2,024 to 5,140 s each on 4 vCPUs (AMD EPYC, Intel Xeon).", "r²SCAN relaxation, 128 runs (164 atoms): 130 to 1,020 s each on 16 vCPUs (AMD EPYC, Intel Xeon).", "HSE06 single point, 4 runs (164 atoms): 425 to 596 s each on 16 vCPUs (AMD EPYC)."]}